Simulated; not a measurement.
{"formula": "Y2Fe2Ni15", "space_group": "R-3m", "property": "orbital make-up of the electronic states", "method": {"name": "r²SCAN, with Löwdin's projections of the states", "program": "our DFT code", "known_error": "In our tests on 61 crystals, our DFT code and VASP agreed within 0.05 eV on a centre and 1 point on a share nine times in ten, but another choice of orbitals often changes a share by 10 to 60% of itself, and typically moves a centre by 0.1 eV, or by 0.3 for an early metal's d and 0.7 for a metal's p."}, "notes": ["Our DFT code projects the states on free atoms' orbitals, made orthogonal by Löwdin's method, and our own script averages over energy, so counts and shares are approximate.", "A shell's centre is the mean energy of the middle 80% of its filled states, over all its element's atoms, and its marks are the means around their 10% and 90% points. Its count includes its share of the bonds, so a formally empty shell has one too.", "Energies are from the Fermi level, and states are counted down to −12 eV, or −17 for Y 4d. A shell may have gaps between its marks, so its centre is a mean and needn't be a level. Weight in a distant band can pull a mark far out, and the centre too.", "Densities of states are of both spins, and are converged to about 5%, except beside narrow peaks and in dips. Those at the Fermi level are averaged over about 0.1 eV, so beside a steep edge they take in its tail.", "The rest of the states lies in shells that aren't named, such as most elements' outer s, or in no orbital, as between the atoms. Most metals' empty p shells aren't projected on, so their neighbours' counts and shares take in part of that weight.", "The d shell of Y is wide enough to take in part of the neighbours' states, so its weight in the filled states and at the Fermi level can be too high.", "The remaining notes are on the crystal's structure and ground state.", "r²SCAN puts the magnetic metals Cr, Fe and Co too low in energy beside many of their compounds, so one that has been made can seem unstable, most of all where that element is among its competing phases.", "r²SCAN can give a metal moments that are too large, or that the real one lacks, and can choose the wrong order."], "structure": {"cell": {"a": 8.232, "c": 12.042}, "sites": [["Y", "6c", 0, 0, 0.3437], ["Fe", "6c", 0, 0, 0.0946], ["Ni", "9d", 0.5, 0, 0.5], ["Ni", "18f", 0.2961, 0, 0], ["Ni", "18h", 0.1654, 0.8346, 0.1768]], "relaxed_in": "r²SCAN", "starting_structure": "a calculated one from the Alexandria database"}, "values": {"filled_shells": {"Y 4d": {"electrons_per_atom": 2.3, "centre_eV": -2.87, "lower_mark_eV": -5.3, "upper_mark_eV": -0.9}, "Fe 3d": {"electrons_per_atom": 6.6, "centre_eV": -3.27, "lower_mark_eV": -5.1, "upper_mark_eV": -1.0}, "Ni 3d": {"electrons_per_atom": 8.8, "centre_eV": -2.19, "lower_mark_eV": -4.0, "upper_mark_eV": -0.7}}, "states_at_the_fermi_level_per_eV_per_atom": 0.91, "mean_states_per_eV_per_atom_in_ranges_from_the_fermi_level": {"−1.5 to 0 eV": 1.74, "−0.3 to 0 eV": 0.95, "0 to 0.3 eV": 0.92, "0 to 1.5 eV": 0.72}, "shares_at_the_fermi_level_percent": {"Ni 3d": 76, "Fe 3d": 8, "Y 4d": 4, "the rest": 12}, "states_at_the_fermi_level_per_eV_per_atom_of_its_element": {"Y 4d": 0.36, "Fe 3d": 0.69, "Ni 3d": 0.88}}, "ground_state": {"method": "r²SCAN", "program": "our DFT code", "energy_above_hull_meV_per_atom": 40, "magnetic_order": "ferromagnetic"}, "notes_on_the_results": {"notes": ["Within 1.5 eV of the Fermi level the density of states, per eV and atom and averaged over about 0.1 eV, is highest (2.49) at −1.20 eV. Within 1.5 eV of the Fermi level it is lowest (0.53) at the upper end of that range."]}, "run_times": {"this_property": ["Our DFT code, r²SCAN single point with density of states (19 atoms, 6×6×6 k-mesh, 11×11×11 k-mesh for the density of states, spin-polarised): 2.0 min on 16 vCPUs (AMD EPYC)."]}}